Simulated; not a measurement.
{"formula": "LuNbO4", "space_group": "C2/c", "property": "vacancy", "of": {"defect": "Lu vacancy", "charge": 0}, "method": {"name": "r²SCAN supercell, relaxed in a fixed cell", "program": "dft", "known_error": "In 25 pure metals the vacancy's energy was 0.3 eV from the measured one on average and up to 1.1 eV off, and five vacancies other than O's in compounds with a gap were 0.2 to 1.1 eV too low; no alloy or metallic compound was checked, and of magnetic compounds only two oxides, whose O vacancies were 0.3 and 0.9 eV too high."}, "notes": ["Those differ slightly, which adds to the error of any difference between the runs, and can by itself fail a check.", "It is in a supercell of 72 atoms that repeats every 10.0 Å.", "In the compound the chemical potential of Lu is at most its element's, and wherever it is lower, the vacancy costs less by as much.", "Only the neutral defect was calculated, though in a crystal with a gap a charged one may cost less.", "The remaining notes are on the crystal's structure and ground state.", "In a wide-gap oxide of Ti, V, Nb, Ta, Mo or W, the gap in r²SCAN is typically 0 to 15% below the measured edge of absorption, by our tests."], "caution": "Some of these results are doubtful; see the notes after them.", "structure": {"cell": {"a": 7.014, "b": 10.833, "c": 5.054, "beta": 132.17}, "sites": [["Lu", "4e", 0, 0.1282, 0.25], ["Nb", "4e", 0, 0.6097, 0.25], ["O", "8f", 0.1651, 0.2881, 0.6631], ["O", "8f", 0.2499, 0.0324, 0.793]], "relaxed_in": "r²SCAN", "starting_structure": "a calculated one from the Materials Project"}, "values": {"formation_energy_with_its_atom_put_in_its_element_eV": 14.92, "the_same_with_no_atom_moved_eV": 16.91, "element_as": "hcp Lu (space group P6_3/mmc, ferromagnetic in r²SCAN, unlike the real metal; the moments lower that metal by about 25 meV per Lu atom)", "change_of_net_moment_muB": 1.0}, "ground_state": {"method": "r²SCAN", "program": "dft", "energy_above_hull_meV_per_atom": 0, "magnetic_order": "none"}, "notes_on_the_results": {"notes": ["Relaxing moves the nearest atoms: 8 O by between 0.42 Å inwards and 0.23 Å outwards. That counts only the distance from the site, and the whole move is up to 1.37 Å. The distances that shorten by 0.4 Å or more, to under 3.6 Å, are 1 Nb–O from 2.45 to 2.02 Å, 1 O–O from 2.73 to 1.32 Å, 1 Nb–O from 4.10 to 2.94 Å, 1 Lu–O from 3.87 to 3.27 Å, 1 O–O from 2.98 to 2.48 Å, 2 O–O from 4.12 to 3.16 Å and 1 more, which may include new bonds.", "The crystal's gap in r²SCAN is 4.09 eV, and the vacancy leaves 1.0 empty states in it, about 1.2 eV above the valence band, and 4.0 empty states in it, about 3.7 eV above the valence band. Further empty levels lie down to about 0.3 eV under the conduction band.", "Many real oxides, nitrides and halides trap a hole on one or two anions beside a cation's vacancy, and a functional without exact exchange tends to spread it. So such a vacancy's empty levels may lie much deeper in the gap, and nothing here shows that it is a shallow acceptor.", "A learned potential (PET-OMat) gave DFT its first guess. It also pushed the atoms around this vacancy to look for other minima, and the lowest that it reached in that way led DFT to a higher form. Four further starting structures for DFT had a new bond between two of the vacancy's anions. One of those gave the lowest form. Also relaxed: the same site from a starting structure with bonded anions, 0.22 eV higher (its largest move is O's 1.40 Å and its shortest new contact is O–O at 1.32 Å); the same site from a pushed guess, 0.43 eV higher (its largest move is O's 1.19 Å and its shortest new contact is O–O at 1.45 Å); the same site from a starting structure with bonded anions, 0.46 eV higher (its largest move is O's 1.63 Å, its shortest new contact is O–O at 1.33 Å and its highest filled level lies about 0.4 eV above the valence band); the same site from its first guess, 0.91 eV higher."]}, "run_times": {"this_property": ["The learned potential PET-OMat, relaxations of a supercell with a vacancy (71 atoms, 1 defect position): 80 s on 16 vCPUs (AMD EPYC).", "r²SCAN relaxation in a fixed cell, 13 runs (9 k-points): from 34 s (71 atoms, 6 steps) to 3.7 min (71 atoms, spin-polarised, 14 steps) on 16 vCPUs (AMD EPYC), summing to 24 min.", "r²SCAN single point, 17 runs (71 atoms, spin-polarised): from 43 s (9 k-points) to 2.5 min (24 k-points) on 16 vCPUs, summing to 18 min.", "r²SCAN single point, 2 runs (12 atoms): 9 s (54 k-points) and 24 s (144 k-points) on 4 vCPUs (AMD EPYC).", "r²SCAN single point (71 atoms, 9 k-points, spin-polarised): 2.0 min on 16 vCPUs (AMD EPYC).", "Together these used 12 vCPU-hours.", "Its runs, timed or not, include those on the perfect crystal, but not any shared ones behind its element's energy."]}}